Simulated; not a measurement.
{"formula": "Ca2Pt6B", "space_group": "Fm-3m", "property": "surface energy and work function", "of": {"face": "(1 1 0)", "termination": "2 Pt, with Ca2Pt2B at 1.43 Å beneath it as cut"}, "method": {"name": "r²SCAN on a slab", "program": "dft", "known_error": "In our r²SCAN tests, work functions were 0.2 eV too low on average and up to 0.7 (37 faces of 16 crystals), and five elements' mean surface energies within 21% of measurement; compounds' are untested."}, "notes": ["The surface stress is rough: in our test on one face of a metal, it went from 0.8 to 1.9 N/m with the mesh and the thickness.", "The cut parts a slightly buckled plane of atoms, and a face that ends in the whole plane can have very different values.", "The cut breaks 24.6 Ca–Pt (2.94 Å) and 8.2 Pt–B (2.14 Å) bonds per nm², for the two new faces together.", "The slab is bare and stoichiometric. A learned potential (PET-OMat) chose its cut and starting positions, from which r²SCAN relaxed it. A reconstruction may have been missed, and no other thickness was tried.", "The values leave out spin–orbit coupling."], "values": {"surface_energy_J_per_m2": 1.64, "work_function_eV": 4.18, "tensile_surface_stress_averaged_over_directions_N_per_m": 1.0, "outer_atoms_move_out_from_slab_middle_A": {"Pt": -0.26}}, "structure": {"cell": {"a": 8.307}, "sites": [["Ca", "8c", 0.25, 0.25, 0.25], ["Pt", "24e", 0.2573, 0, 0], ["B", "4a", 0, 0, 0]], "relaxed_in": "r²SCAN", "starting_structure": "a calculated one from the Alexandria database", "slab": {"atoms": 36, "thickness_A": 11.7, "surface_cell": {"a": 5.87, "b": 8.31, "gamma": 90.0}}}, "ground_state": {"method": "r²SCAN", "program": "dft", "energy_above_hull_meV_per_atom": 22, "magnetic_order": "none"}, "notes_on_the_results": {"notes": ["Another cut of this face gives 1.73 J/m²."]}, "run_times": {"this_property": ["The learned potential PET-OMat, first guess at the structure, which DFT may not use (9 atoms): 17 s on 4 vCPUs (Intel Xeon).", "The learned potential PET-OMat, screening and relaxations of candidate slabs, 3 runs (at most 112 atoms): from 19 s (1 face) to 78 s (7 faces) on 16 vCPUs (Intel Xeon), summing to 2.2 min.", "r²SCAN relaxation in a fixed cell, 5 runs (cell with vacuum): from 18 s (27 atoms, 49 k-points, 4 steps) to 55 s (36 atoms, 35 k-points, 5 steps) on 16 vCPUs (Intel Xeon), summing to 3.1 min.", "r²SCAN single point, 5 runs (cell with vacuum): from 15 s (27 atoms, 100 k-points) to 85 s (36 atoms, 70 k-points) on 16 vCPUs, summing to 3.5 min.", "r²SCAN single point, 3 runs (9 atoms): from 2.7 min (1,400 k-points) to 4.3 min (1,610 k-points) on 4 vCPUs (Intel Xeon), summing to 10 min.", "Together these used 3.0 vCPU-hours.", "These runs were for 5 cuts of its faces together."]}}